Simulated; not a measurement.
{"formula": "YBi2O4Cl", "space_group": "P4/mmm", "property": "refractive index and optical absorption", "method": {"name": "r²SCAN by independent particles, moved to HSE06's gap, without excitons, local fields, phonons or spin–orbit coupling", "program": "dft", "known_error": "In our tests on 54 crystals with direct gaps over 1.2 eV, it missed the refractive index measured below the gap by 3% on average, while Abbe numbers were about a quarter too high, and absorption near the edge was often only half the measured."}, "notes": ["If p, d or f levels of Bi form a band edge, spin–orbit coupling mixes them, which can brighten a weak or forbidden transition, though not one that parity forbids, and can shrink the spread between polarisations.", "The onsets share the error of HSE06's gap. In our tests on 56 compounds of Tl, Pb or Bi, HSE06 without spin–orbit coupling missed the measured gap by 0.5 eV on average, and was usually too wide.", "The remaining notes are on the crystal's structure and ground state.", "The gap in r²SCAN is typically 20 to 30% too narrow, by our tests.", "With spin–orbit coupling a gap in r²SCAN is usually too narrow, so it needn't be nearer the real one than the gap without."], "caution": "Some of these results are doubtful; see the notes after them.", "structure": {"cell": {"a": 3.86, "c": 8.981}, "sites": [["Y", "1a", 0, 0, 0], ["Bi", "2h", 0.5, 0.5, 0.2773], ["O", "4i", 0, 0.5, 0.1538], ["Cl", "1b", 0, 0, 0.5]], "relaxed_in": "r²SCAN", "starting_structure": "a measured one from the Crystallography Open Database"}, "values": {"refractive_index_at_long_wavelengths": 2.21, "electronic_permittivity": 4.9, "refractive_index_at_589_nm": 2.3, "refractive_index_at_589_nm_by_polarisation": {"across c": 2.32, "along c": 2.24}, "birefringence_at_long_wavelengths": 0.086, "birefringence_at_589_nm": 0.08, "abbe_number": null, "onset_of_direct_absorption_at_1_per_μm_eV": 2.94, "onset_above_band_gap_eV": 0.53, "onset_of_direct_absorption_at_10_per_μm_eV": 4.63, "direct_absorption_at_589_nm_per_μm": 0, "efficiency_of_an_ideal_solar_cell_0.5_μm_thick_by_direct_absorption_percent": 4.3}, "measured": ["The measured optical gap is 2.5 eV, from a Tauc plot that assumes an indirect gap, at an unstated temperature, by diffuse reflectance, on a powder, taken here to be of the form with space group P4/mmm (Gabov et al., Chemical Science, 2024).", "A measured optical gap includes the effect of vibrations, which usually narrow it, by as much as 1 eV in the widest gaps. The exciton's binding lowers it too, and only some calculations include that. It can lie above a calculated one where the gap is indirect or forbidden, or where it is read from a Tauc plot, which depends on the kind of transition that is assumed."], "ground_state": {"method": "r²SCAN", "program": "dft", "energy_above_hull_meV_per_atom": 0, "magnetic_order": "none"}, "notes_on_the_results": {"notes": ["Every transition is moved up by 0.63 eV, which makes the least direct gap 2.79 eV, as in HSE06. The band gap in HSE06 is 2.40 eV, and without phonons nothing is absorbed between the two.", "The transition across r²SCAN's least direct gap, at Γ, is weak: its Kane energy 2|p|²/m is 0.99 eV, as a mean over polarisations (0.00 across c and 3.0 along c). The first transition at that point whose mean Kane energy is 1 eV or more lies 0.50 eV higher.", "Some polarisation reaches 1 per μm at 2.81 eV, and at 3.35 eV all of them do, a spread of 0.54 eV. By axis, it is first reached at 3.35 eV across c and 2.81 eV along c.", "Up to 10 eV, the mean ε₂, smoothed, has a peak of 10 at 7.0 eV.", "The mean index rises by 0.0698 from 656 to 486 nm, for an Abbe number of 18.6, which doesn't count, since with phonons the crystal would absorb some of that light across its indirect gap.", "Sunlight (AM1.5G) offers 7.5 mA/cm² above the band gap of 2.40 eV, of which a film 500 nm thick on a mirror, with no reflection at its front, absorbs 2.2 by direct transitions. With only the radiative loss of a perfect absorber with that gap, a film's efficiency would be 4.3%. With so indirect a gap a real film also absorbs with a phonon's help, as silicon does, and could be far more efficient.", "Spin–orbit coupling, which is left out, narrows the least direct gap by 0.18 eV, and may move the onsets by as much."]}, "run_times": {"this_property": ["HSE06 single point with band energies (8 atoms, 72 k-points, bands at 3 k-points): 12 s on 16 vCPUs (AMD EPYC).", "r²SCAN single point with independent-particle optics, 2 runs (8 atoms, 128 k-points): 7 s (1 k-point for the optics, 18 empty bands) and 40 s (33 empty bands) on 4 vCPUs (AMD EPYC).", "Together these used 6.3 vCPU-minutes."]}}